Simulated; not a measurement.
{"formula": "Cs2LiMnO4", "space_group": "Cmc2_1", "property": "phonon spectrum", "method": {"name": "harmonic phonons by finite displacements in r²SCAN+U", "program": "The DFT code for the forces and phonopy 4.13 for the interpolation, with our own scripts for the force constants and sums", "known_error": "In our tests of r²SCAN on magnetic insulators, mostly with a U, the highest optical frequency at Γ, without any longitudinal shift, was typically 1% from the measured one and at worst 35% (17 crystals), and the entropy, which lacks the spins' part, up to 22% too low (4)."}, "notes": ["The force constants are from frozen waves at 6 distinct wavevectors, on a superlattice that is at least 11 Å across.", "The LO–TO splitting is from Born charges and ε∞ found by perturbation theory with PBEsol+U, on the crystal as relaxed in PBEsol+U, with a U of 3.9 eV on Mn, so the longitudinal modes and the highest frequency are less sure than the rest.", "The optical frequencies at Γ are without the shift of the longitudinal modes.", "The sums over the modes are given whether or not the crystal survives to each temperature, and leave out anharmonicity, thermal expansion and the spins' part.", "An instability between the calculated wavevectors could be missed, as could a weak one to a uniform strain.", "The Debye temperature is that of a Debye spectrum with the same mean frequency, and can lie far from the usual one, which rests on the sound waves.", "The dispersion's lines are in the reciprocal axes of the conventional cell, and run from Γ up to the wave that doubles the primitive cell. A point with * is interpolated, which is least sure for the lowest branches, and can make a real mode imaginary. At ζ = 0 the longitudinal modes have their shift for that direction.", "Wavevectors q are in the reciprocal axes of the conventional cell. After ≡ comes the shortest equivalent one.", "The remaining notes are on the crystal's structure and ground state.", "In our tests on oxides, the gap in r²SCAN with a U missed measured ones by 0.5 eV on average, and was about as often too wide as too narrow.", "r²SCAN+U can choose the wrong magnetic order, or give one to a crystal that really has none."], "caution": "The crystal's structure or ground state is in some doubt; see the notes after the results.", "values": {"has_imaginary_modes": false, "highest_frequency_cm-1": 852, "optical_frequencies_at_gamma_cm-1": [45, 45, 58, 61, 69, 73, 75, 76, 76, 83, 95, 96, 98, 107, 122, 134, 135, 155, 164, 171, 198, 290, 300, 311, 315, 318, 323, 334, 342, 371, 374, 388, 392, 429, 444, 491, 502, 747, 757, 775, 786, 788, 798, 816, 842], "highest_longitudinal_frequency_at_gamma_cm-1": 848, "frequencies_at_zone_boundary_cm-1": {"q = (1, 0, 0) ≡ (0, 1, 0)": [19, 41, 46, 48, 54, 60, 62, 63, 72, 74, 75, 77, 95, 98, 102, 103, 109, 120, 132, 135, 153, 164, 173, 191, 291, 300, 302, 314, 317, 330, 333, 342, 373, 381, 392, 398, 429, 444, 492, 502, 752, 781, 786, 787, 789, 804, 817, 846], "q = (0, 0, 1/2)": [28, 28, 30, 30, 56, 56, 65, 65, 72, 72, 73, 73, 87, 87, 98, 98, 121, 121, 143, 143, 157, 157, 191, 191, 293, 293, 309, 309, 329, 329, 333, 333, 376, 376, 395, 395, 437, 437, 514, 514, 752, 752, 787, 787, 804, 804, 841, 841], "q = (1/2, 1/2, 0)": [46, 48, 50, 50, 52, 56, 57, 61, 69, 73, 82, 84, 88, 89, 110, 111, 139, 143, 148, 149, 166, 167, 192, 194, 295, 295, 300, 304, 316, 322, 351, 352, 368, 369, 388, 390, 448, 456, 492, 492, 750, 753, 772, 776, 815, 816, 835, 849], "q = (1, 0, 1/2) ≡ (0, 1, 1/2)": [48, 48, 51, 51, 59, 59, 60, 60, 65, 65, 75, 75, 83, 83, 101, 101, 120, 120, 138, 138, 156, 156, 189, 189, 293, 293, 311, 311, 327, 327, 329, 329, 378, 378, 395, 395, 437, 437, 501, 501, 768, 768, 787, 787, 799, 799, 832, 832], "q = (1/2, 1/2, 1/2)": [49, 49, 52, 52, 58, 58, 61, 61, 70, 70, 86, 86, 96, 96, 105, 105, 130, 130, 154, 154, 170, 170, 190, 190, 300, 300, 303, 303, 323, 323, 337, 337, 372, 372, 387, 387, 448, 448, 496, 496, 750, 750, 779, 779, 817, 817, 839, 839]}, "dispersion_cm-1": {"(ζ, 0, 0)": {"ζ = 0": [0, 0, 0, 45, 45, 58, 61, 69, 73, 75, 76, 77, 83, 95, 96, 107, 119, 123, 134, 144, 155, 164, 171, 198, 291, 300, 311, 315, 318, 323, 334, 354, 371, 374, 388, 392, 444, 462, 491, 503, 747, 757, 775, 788, 798, 816, 842, 848], "ζ = 1/2*": [42, 42, 49, 52, 55, 58, 60, 64, 69, 75, 83, 84, 86, 88, 110, 112, 138, 143, 147, 149, 166, 167, 189, 197, 294, 297, 300, 303, 317, 320, 347, 357, 368, 368, 389, 390, 445, 459, 492, 492, 748, 756, 772, 777, 815, 816, 833, 851], "ζ = 1": [19, 41, 46, 48, 54, 60, 62, 63, 72, 74, 75, 77, 95, 98, 102, 103, 109, 120, 132, 135, 153, 164, 173, 191, 291, 300, 302, 314, 317, 330, 333, 342, 373, 381, 392, 398, 429, 444, 492, 502, 752, 781, 786, 787, 789, 804, 817, 846]}, "(0, ζ, 0)": {"ζ = 0": [0, 0, 0, 45, 45, 58, 61, 69, 73, 75, 76, 78, 95, 96, 98, 107, 122, 124, 134, 135, 155, 164, 171, 199, 291, 300, 313, 315, 318, 323, 334, 342, 371, 377, 388, 398, 429, 444, 491, 507, 747, 775, 786, 788, 793, 804, 816, 848], "ζ = 1/2*": [14, 23, 41, 51, 52, 57, 60, 61, 70, 72, 76, 77, 95, 97, 101, 107, 117, 121, 133, 135, 154, 164, 172, 195, 291, 300, 307, 314, 318, 327, 332, 342, 372, 379, 390, 398, 429, 444, 491, 505, 750, 777, 786, 788, 791, 804, 817, 847], "ζ = 1": [19, 41, 46, 48, 54, 60, 62, 63, 72, 74, 75, 77, 95, 98, 102, 103, 109, 120, 132, 135, 153, 164, 173, 191, 291, 300, 302, 314, 317, 330, 333, 342, 373, 381, 392, 398, 429, 444, 492, 502, 752, 781, 786, 787, 789, 804, 817, 846]}, "(0, 0, ζ)": {"ζ = 0": [0, 0, 0, 45, 46, 58, 61, 69, 73, 75, 76, 77, 83, 95, 98, 105, 122, 128, 134, 135, 155, 164, 171, 198, 291, 300, 311, 315, 322, 325, 334, 342, 374, 374, 392, 400, 429, 444, 503, 523, 749, 757, 786, 788, 798, 804, 836, 842], "ζ = 1/4*": [14, 14, 37, 40, 43, 57, 59, 70, 73, 73, 75, 77, 83, 96, 96, 99, 119, 129, 135, 144, 151, 164, 178, 198, 290, 298, 308, 316, 320, 329, 335, 338, 374, 375, 393, 398, 431, 442, 506, 520, 750, 755, 786, 788, 800, 804, 838, 842], "ζ = 1/2": [28, 28, 30, 30, 56, 56, 65, 65, 72, 72, 73, 73, 87, 87, 98, 98, 121, 121, 143, 143, 157, 157, 191, 191, 293, 293, 309, 309, 329, 329, 333, 333, 376, 376, 395, 395, 437, 437, 514, 514, 752, 752, 787, 787, 804, 804, 841, 841]}}, "density_of_states": {"bin_width_cm-1": 50, "percent_of_modes": [6, 23, 12, 9, 0, 4, 12, 9, 3, 3, 1, 0, 0, 0, 1, 8, 8, 0]}, "mean_frequency_cm-1": 305, "mean_frequency_by_element_cm-1": {"Cs": 66, "Li": 418, "Mn": 359, "O": 384}, "debye_temperature_of_the_mean_frequency_K": 586, "widest_gap_cm-1": 224, "branch_groups": [{"branches": 24, "range_cm-1": [0, 199], "kinetic_energy_percent": {"Cs": 50, "O": 37, "Mn": 12}}, {"branches": 8, "range_cm-1": [290, 359], "kinetic_energy_percent": {"O": 78, "Mn": 13}}, {"branches": 2, "range_cm-1": [368, 381], "kinetic_energy_percent": {"O": 61, "Li": 31}}, {"branches": 2, "range_cm-1": [387, 400], "kinetic_energy_percent": {"Li": 48, "O": 47}}, {"branches": 2, "range_cm-1": [429, 462], "kinetic_energy_percent": {"Li": 78, "O": 16}}, {"branches": 2, "range_cm-1": [491, 523], "kinetic_energy_percent": {"Li": 90}}, {"branches": 8, "range_cm-1": [747, 852], "kinetic_energy_percent": {"O": 78, "Mn": 21}}], "zero_point_energy_meV_per_atom": 56.8, "vibrational_free_energy_meV_per_atom": {"50 K": 56, "100 K": 52, "200 K": 35, "298 K": 9, "600 K": -106, "1000 K": -315}, "vibrational_entropy_J_per_K_mol_atoms": {"50 K": 4.7, "100 K": 11.2, "200 K": 21.1, "298 K": 28.5, "600 K": 43.8, "1000 K": 56.0}, "isochoric_heat_capacity_J_per_K_mol_atoms": {"50 K": 7.1, "100 K": 11.7, "200 K": 17.1, "298 K": 20.0, "600 K": 23.3, "1000 K": 24.3}, "isochoric_specific_heat_at_298_K_J_per_g_K": 0.408, "mean_on_site_force_constant_N_per_m": {"Cs": 39, "Li": 75, "Mn": 680, "O": 205}, "rms_displacement_along_one_axis_at_298_K_Å": {"Cs": 0.138, "Li": 0.13, "Mn": 0.108, "O": 0.14}, "rms_displacement_along_one_axis_at_0_K_Å": {"Cs": 0.047, "Li": 0.082, "Mn": 0.044, "O": 0.07}, "rms_displacement_by_axis_at_298_K_Å": {"Cs": {"a": 0.127, "b": 0.145, "c": 0.14}, "Li": {"a": 0.125, "b": 0.14, "c": 0.126}, "Mn": {"a": 0.094, "b": 0.12, "c": 0.106}, "O": {"a": 0.129, "b": 0.156, "c": 0.134}}}, "structure": {"cell": {"a": 5.985, "b": 12.121, "c": 8.179}, "sites": [["Cs", "4a", 0, 0.0707, 0], ["Cs", "4a", 0, 0.3934, 0.1406], ["Li", "4a", 0, 0.2079, 0.4192], ["Mn", "4a", 0, 0.3017, 0.7005], ["O", "4a", 0, 0.1647, 0.6525], ["O", "4a", 0, 0.3611, 0.5121], ["O", "8b", 0.2339, 0.3366, 0.8036]], "relaxed_in": "r²SCAN+U (U = 1.7 eV on Mn)", "starting_structure": "a calculated one from the Materials Project"}, "ground_state": {"method": "r²SCAN+U", "program": "dft", "energy_above_hull_meV_per_atom": 0, "magnetic_order": "antiferromagnetic", "kind_of_order_is_decided_in_this_method": false}, "notes_on_the_results": {"notes": ["The zone's boundary is listed only where a wave doubles the cell. The softest mode there has 70% of its kinetic energy on Cs, 15% on O and 13% on Mn, and moves the atoms mostly along c.", "The forces are those of its calculated antiferromagnetic order at 0 K.", "The remaining notes are on the crystal's structure and ground state.", "The magnetic order is undecided, since the lowest states are too close to rank with confidence.", "The gap depends on the order: in r²SCAN+U and on the same k-points, another state, with a net moment of 2.0 μB per formula unit, has a gap that is 0.06 eV narrower."]}, "run_times": {"this_property": ["r²SCAN+U single point, 125 runs (spin-polarised): from 25 s (16 atoms, 128 k-points) to 90 s (32 atoms, 64 k-points) on 16 vCPUs (AMD EPYC), summing to 2.0 h.", "PBEsol+U single point, 5 runs (16 atoms, spin-polarised): from 11 s (24 k-points, light settings) to 1.7 min (160 k-points) on 4 vCPUs, summing to 2.5 min.", "PBEsol+U search for the lowest filling of the orbitals, 2 runs (16 atoms, 12 k-points, spin-polarised, light settings): 10 s each on 4 vCPUs (Intel Xeon 6975P-C).", "PBEsol+U relaxation (16 atoms, 45 k-points, spin-polarised, 5 steps): 31 s on 4 vCPUs (AMD EPYC 9R45).", "PBEsol+U single point with band energies, 2 runs (16 atoms, 160 k-points, spin-polarised): 82 s (bands at 15 k-points) and 1.8 min (bands at 62 k-points) on 4 vCPUs (Intel Xeon).", "PBEsol+U DFPT permittivity and Born charges with their ground state (16 atoms, 72 k-points, 288-point k-mesh for the field's response in a reduced basis, 480-point k-mesh for the sum of the electric susceptibility, spin-polarised): 4.3 min on 16 vCPUs (AMD EPYC).", "phonopy, phonon spectrum and thermal properties from given force constants (16 atoms): 8 s on 4 vCPUs (Intel Xeon).", "phonopy, phonon density of states from given force constants (16 atoms): 3 s on 4 vCPUs (Intel Xeon).", "phonopy, phonon dispersion from given force constants (16 atoms): 1 s on 4 vCPUs (Intel Xeon).", "Together these used 33 vCPU-hours."]}}